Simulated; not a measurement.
{"formula": "MnSnS4", "space_group": "P2/m", "property": "refractive index and optical absorption", "method": {"name": "r²SCAN+rVV10 by independent particles, moved to HSE06's gap, without excitons, local fields, phonons or spin–orbit coupling", "program": "dft", "known_error": "We have no test on magnets, and in our tests on 54 other crystals with direct gaps over 1.2 eV, it missed the refractive index measured below the gap by 3% on average."}, "notes": ["In a magnet one shift for all transitions is crude, and those within an ion's own shell, which colour many such crystals, are missing. Local fields would lower the index and the absorption most for light polarised perpendicular to its layers. In our tests on four layered semiconductors, that index less the one within the layers was 0.2 to 0.6 too high, so a large birefringence may be half the real one, and a small one many times too small or of the wrong sign.", "HSE06 can hold up moments and open a false gap in a compound that is really a metal, as many with one d electron or a mixed valence are.", "The onsets share the error of HSE06's gap. In our tests on 44 magnetic insulators of 3d metals, HSE06 missed the measured gap, mostly an edge of absorption, by 0.7 eV on average, and was usually too wide.", "The remaining notes are on the crystal's structure and ground state.", "Without a U, the gap in r²SCAN+rVV10 of a compound with moments on an open d shell can be several times too narrow.", "r²SCAN+rVV10 can choose the wrong magnetic order, or give one to a crystal that really has none."], "structure": {"cell": {"a": 6.118, "b": 3.535, "c": 5.741, "beta": 90.24}, "sites": [["Mn", "1a", 0, 0, 0], ["Sn", "1e", 0.5, 0.5, 0], ["S", "2m", 0.3141, 0, 0.2472], ["S", "2n", 0.1447, 0.5, 0.7681]], "relaxed_in": "r²SCAN+rVV10", "starting_structure": "a calculated one from the Alexandria database"}, "values": {"refractive_index_at_long_wavelengths": 3.36, "electronic_permittivity": 11.3, "refractive_index_at_589_nm": 4.05, "refractive_index_at_589_nm_by_polarisation": {"at 8° from c": 3.68, "along b": 4.18, "nearly perpendicular to the bc plane": 4.28}, "birefringence_at_long_wavelengths": 0.492, "birefringence_at_589_nm": 0.604, "abbe_number": null, "onset_of_direct_absorption_at_1_per_μm_eV": 1.2, "onset_above_band_gap_eV": 0.36, "onset_of_direct_absorption_at_10_per_μm_eV": 1.59, "direct_absorption_at_589_nm_per_μm": 30, "efficiency_of_an_ideal_solar_cell_0.5_μm_thick_by_direct_absorption_percent": 20.5}, "ground_state": {"method": "r²SCAN+rVV10", "program": "dft", "energy_above_hull_meV_per_atom": 46, "magnetic_order": "antiferromagnetic"}, "notes_on_the_results": {"notes": ["Every transition is moved up by 0.17 eV, which makes the least direct gap 1.10 eV, as in HSE06. The band gap in HSE06 is 0.83 eV, and without phonons nothing is absorbed between the two.", "The transition across r²SCAN+rVV10's least direct gap is weak: its Kane energy 2|p|²/m is 0.25 eV, as a mean over polarisations. The first transition at that point whose mean Kane energy is 1 eV or more lies 1.63 eV higher.", "Some polarisation reaches 1 per μm at 1.12 eV, and at 1.29 eV all of them do, a spread of 0.18 eV. The first polarisation lies at 40° from c and the last at 38° from c, 79° apart.", "Up to 8 eV, the mean ε₂, smoothed, has peaks of 12 at 2.2 eV, 9.2 at 3.8 eV and 8.4 at 6.1 eV.", "Light of 589 nm lies above the direct gap, so the index there is the real part of a complex one, which we haven't tested and which can change fast with the wavelength. The mean index doesn't rise from 656 nm to 486, where it is 3.84 and 2.82, so it has no Abbe number.", "Sunlight (AM1.5G) offers 52.7 mA/cm² above the band gap of 0.83 eV, of which a film 500 nm thick on a mirror, with no reflection at its front, absorbs 41.0 by direct transitions. With only the radiative loss of a perfect absorber with that gap, a film's efficiency would be 20.5%."]}, "run_times": {"this_property": ["HSE06 single point with band energies (12 atoms, 30 k-points, bands at 7 k-points, spin-polarised): 33 s on 16 vCPUs (AMD EPYC).", "PBEsol+U single point, 6 runs (12 atoms, 12 k-points, spin-polarised): 7 to 11 s each on 4 vCPUs (AMD EPYC), summing to 51 s.", "PBEsol+U search for the lowest filling of the orbitals (12 atoms, 12 k-points, spin-polarised, light settings): 4 s on 4 vCPUs (AMD EPYC).", "HSE06 single point with band energies (12 atoms, 30 k-points, bands at 7 k-points, spin-polarised): 3.7 min on 16 vCPUs (AMD EPYC).", "r²SCAN+rVV10 single point with independent-particle optics, 2 runs (12 atoms, 336 k-points, spin-polarised): 31 s (1 k-point for the optics, 28 empty bands) and 21 min (58 empty bands) on 16 vCPUs (AMD EPYC).", "Together these used 7.0 vCPU-hours."]}}